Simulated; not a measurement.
{"formula": "Sc4Ti3O12", "space_group": "P1", "property": "quasiparticle band gap", "method": {"name": "G₀W₀ from r²SCAN with the DFT code's correction for the incomplete basis, without phonons or spin–orbit coupling", "program": "The DFT code, with the basis correction from", "known_error": "In our tests on 28 compounds of Ti, V or Cr, G₀W₀ from r²SCAN with the basis correction and the self-energy's diagonal alone missed 9 measured band gaps by 0.3 eV on average (by 6% in the median) and by 0.9 at worst, and was too wide in 7 and too narrow in 2. It lay from 0.27 eV below to 2.61 eV above the 19 measured optical gaps, which excitons can lower, and differed from them by 32% in the median. Spin–orbit coupling was included in 24 of those tests."}, "notes": ["Excitons absorb light below this gap: by some tens of meV in a covalent semiconductor, by up to several tenths of an eV in an oxide, and by 1 to 4 eV where molecular ions or separate groups, such as NO₂⁻ or VO₄³⁻, hold them.", "Coordinates of k are in the reciprocal axes of the conventional cell."], "structure": {"cell": {"a": 5.9, "b": 5.964, "c": 6.047, "alpha": 99.46, "beta": 99.46, "gamma": 99.24}, "sites": [["Sc", "1a", 0, 0, 0], ["Sc", "1a", 0.0886, 0.558, 0.2517], ["Sc", "1a", 0.5379, 0.2987, 0.1929], ["Sc", "1a", 0.6966, 0.8259, 0.48], ["Ti", "1a", 0.2371, 0.0823, 0.5354], ["Ti", "1a", 0.3799, 0.6952, 0.8723], ["Ti", "1a", 0.7578, 0.3969, 0.7301], ["O", "1a", 0.0672, 0.5952, 0.8982], ["O", "1a", 0.2058, 0.2609, 0.2992], ["O", "1a", 0.3013, 0.7736, 0.5581], ["O", "1a", 0.3523, 0.9964, 0.9845], ["O", "1a", 0.4299, 0.3696, 0.7609], ["O", "1a", 0.4641, 0.6295, 0.1806], ["O", "1a", 0.5732, 0.1259, 0.4758], ["O", "1a", 0.7017, 0.7489, 0.8107], ["O", "1a", 0.8083, 0.2816, 0.0219], ["O", "1a", 0.8169, 0.5036, 0.4576], ["O", "1a", 0.967, 0.869, 0.2859], ["O", "1a", 0.9871, 0.1099, 0.6848]], "relaxed_in": "r²SCAN", "starting_structure": "a calculated one from the Alexandria database"}, "values": {"band_gap_eV": 4.62, "gap_type": "indirect", "valence_top_at": "Γ", "conduction_bottom_at": "zone-boundary point k = (0.5, 0, 0)", "least_direct_gap_eV": 4.72, "least_direct_gap_at": "near k = (0.38, −0.29, 0.04)", "numerical_error_eV": 0.25, "quasiparticle_weight_at_valence_top": 0.75, "quasiparticle_weight_at_conduction_bottom": 0.74, "gap_between_the_same_states_in_r²SCAN_eV": 3.31, "gap_between_the_same_states_with_bare_exchange_eV": null}, "ground_state": {"method": "r²SCAN", "program": "dft", "energy_above_hull_meV_per_atom": 16, "band_gap_eV": 3.31, "magnetic_order": "none"}, "notes_on_the_results": {"notes": ["On 27 k-points, with the screening and the empty bands cut off at 100 eV, G₀W₀'s gap is an unconverged 4.65 eV between the final edge states. Extrapolating the mesh, from 16 and 27 points, changes that by 0.00 eV. The DFT code's own correction for the incomplete basis, taken from two further runs on that finer mesh, one without it and one with it and with the program's own choice of bands and screening cutoff, changes it by −0.03 eV. An edge lies between the mesh's points, where the correction is interpolated. The numerical error is about ±0.25 eV, mostly from the basis. The basis's share of that error isn't measured for this crystal, but is taken as 40% of the correction, and at least 0.25 eV.", "An edge lies at a k-point that only the coarser mesh has, so the gap with bare exchange isn't given.", "The compact d levels of Ti converge very slowly with the basis in GW, so where they form a band edge, the gap rests on the DFT code's correction for that basis, and may be off by a few tenths of an eV. Its accuracy isn't established for Ti, where the error may be larger.", "As is usual, this G₀W₀ takes only the self-energy's diagonal, and linearises the quasiparticle equation. The weights Z are from the runs without the basis correction.", "The DFT code gives the quasiparticle levels and their correction for the basis, and our own scripts extrapolate them in k-points and interpolate them onto a denser mesh of k-points."]}, "run_times": {"this_property": ["G₀W₀@r²SCAN quasiparticle energies with their ground state, 2 runs (19 atoms, 537 bands, 100 eV screening cutoff): 6.0 min (16 k-points) and 13 min (3×3×3 k-mesh) on 16 vCPUs.", "r²SCAN single point with band energies (19 atoms, 48 k-points, bands at 17 k-points): 20 s on 4 vCPUs (AMD EPYC).", "G₀W₀@r²SCAN quasiparticle energies without the basis correction, with their ground state (19 atoms, 3×3×3 k-mesh, 537 bands, 100 eV screening cutoff): 9.6 min on 4 vCPUs (Intel Xeon).", "G₀W₀@r²SCAN quasiparticle energies with the basis correction, with their ground state (19 atoms, 3×3×3 k-mesh, 416 bands, 101 eV screening cutoff): 16 min on 4 vCPUs (Intel Xeon).", "Together these used 6.8 vCPU-hours."]}}